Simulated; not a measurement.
{"formula": "CaMg5Sn6", "space_group": "Immm", "property": "plasma frequency and Fermi velocity", "method": {"name": "r²SCAN", "program": "The DFT code and BoltzTraP2 26.3.1", "known_error": "In our tests on 28 metals, its plasma frequencies missed the measured ones by 13% in the median and were mostly too high, most of all in the magnets Fe and FeSn, at 1.7 and 2.6 times the measured."}, "notes": ["The remaining notes are on the crystal's structure and ground state.", "r²SCAN puts grey tin, the reference for Sn, about 0.1 eV per atom too far below white tin, the metal (against the real difference in Mehl et al., arXiv:2010.07168). So a metal's formation energy can be about 0.1 eV too high for each Sn atom, as our fit to measured intermetallics also finds, with a wide scatter. That changes its energy above the hull only where elemental Sn is a competing phase."], "caution": "Some of these results are doubtful; see the notes after them.", "values": {"plasma_frequency_eV": null, "rms_fermi_velocity_1e5_m_per_s": null, "resistivity_times_mean_free_path_1e-16_ohm_m2": null}, "structure": {"cell": {"a": 4.637, "b": 8.675, "c": 14.418}, "sites": [["Ca", "2a", 0, 0, 0], ["Mg", "2d", 0.5, 0, 0.5], ["Mg", "4i", 0, 0, 0.335], ["Mg", "4j", 0.5, 0, 0.1744], ["Sn", "4h", 0, 0.2394, 0.5], ["Sn", "8l", 0, 0.2535, 0.1685]], "relaxed_in": "r²SCAN", "starting_structure": "a calculated one from the Alexandria database"}, "ground_state": {"method": "r²SCAN", "program": "dft", "energy_above_hull_meV_per_atom": 117, "magnetic_order": "none"}, "notes_on_the_results": {"notes": ["The sums over the Fermi surface are at 300 K, without spin–orbit coupling. The plasma frequency is Drude's, unscreened. All electrons are taken to have one mean free path λ, which isn't calculated. Correlations that make electrons heavier are left out. The figures below failed a check, so they are only a guide, and aren't given as values.", "The plasma frequency is 8.06 eV along c, 7.77 along a and 5.93 along b, with a root mean square of 7.32. The root-mean-square velocity is 11.1 × 10⁵ m/s. On their own k-mesh, these sums have 0.40 states per eV and atom at the Fermi level.", "The resistivity times λ is 9.62 × 10⁻¹⁶ Ω m² along c, 10.1 along a and 14.0 along b, with a harmonic mean of 10.9.", "These figures aren't quite converged: between the two densest k-meshes that were used, the lowest, the middle and the highest plasma frequency differ by 0.09, 0.42 and 0.31 eV, and their root mean square by 4%.", "These figures fail our check of the slopes at some points, where the interpolated ones are about 7% too shallow.", "The remaining notes are on the crystal's structure and ground state.", "The crystal's relaxation began in space group C2/m with 12 atoms in the primitive cell, and ended within 0.03 Å of the higher symmetry of space group Immm."]}, "run_times": {"this_property": ["r²SCAN single point with band energies, 19 runs (12 atoms, 144 k-points): from 12 s (bands at 78 k-points) to 94 s (bands at 1,930 k-points) on 16 vCPUs (AMD EPYC), summing to 17 min.", "BoltzTraP2, band interpolation and Boltzmann transport, 4 runs (12 atoms, 8 bands): from 7 s (78 irreducible k-points) to 26 s (1,656 irreducible k-points) on 4 vCPUs (AMD EPYC), summing to 58 s.", "BoltzTraP2, band interpolation and Boltzmann transport, 2 runs (12 atoms, 8 bands): 81 s (4,731 irreducible k-points) and 10 min (13,514 irreducible k-points) on 32 vCPUs.", "Together these used 11 vCPU-hours."]}}